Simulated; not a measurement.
{"formula": "ScIn(BO3)2", "space_group": "R-3", "property": "point defect", "of": {"defect": "Sc on In's site"}, "method": {"name": "r²SCAN supercell at one k-point, searched from several starting structures in PBEsol, corrected for its size, and set against HSE06's band edges", "program": "VASP 6.6.1, with our DFT code for the band edges and the permittivity, and pydefect 0.10.1 for the correction"}, "notes": ["Charges from +2 to −2 were calculated, in a supercell of 80 atoms whose images lie 9.6 Å apart. There, at one mean-value k-point, away from Γ, VASP relaxed 15 defect structures with PBEsol, and then, with r²SCAN, the best at each charge that the defect held. A relaxation stops, often at its first step in the second functional, once it is predicted to gain under 4 meV more in the first or 8 meV in the second, and that gain is counted. One that runs out of steps may have up to 50 meV left. The size correction (after Kumagai and Oba) uses a static permittivity of 10.4 to 10.9 by axis.", "Where Sc has a partly filled d or f shell, its levels are less sure, since r²SCAN misplaces such a shell.", "An electron that might trap itself beside it wasn't sought. Only the nearest neighbours are listed, so longer bonds may be left out. HSE06 often makes so wide a gap too narrow, by a few tenths of an eV or, in the widest, by over 2 eV, so levels may lie further from one edge or both than is given, and one just inside the true gap may be missed. The edges' error also passes into the formation energies of charged states, and of those with a shallow or localised carrier.", "The remaining notes are on the crystal's structure and ground state.", "The gap in r²SCAN is typically 20 to 30% too narrow, by our tests."], "caution": "Some of these results are doubtful; see the notes after them.", "values": {"host_band_gap_eV": 5.97, "stable_charges": [0], "further_charges_may_be_stable": true, "transition_levels": [], "formation_energy_with_fermi_level_at_valence_band_top_eV": {"0": -0.05}, "formation_energy_with_fermi_level_in_mid_gap_eV": -0.05, "growth_for_these_energies": {"favours_the_defect": "most", "chemical_potentials_from_elements_at_0_K_eV": {"Sc": -4.9, "In": 0.0}, "in_equilibrium_with": ["solid ScBO₃ from the Materials Project"]}, "opposite_growth": {"chemical_potentials_from_elements_at_0_K_eV": {"Sc": -7.99, "In": -3.04}, "in_equilibrium_with": ["solid InBO₃ from the Materials Project"], "adds_to_formation_energy_eV": 0.05}}, "structure": {"cell": {"a": 4.804, "c": 15.387}, "sites": [["Sc", "3a", 0, 0, 0], ["In", "3b", 0, 0, 0.5], ["B", "6c", 0, 0, 0.2503], ["O", "18f", 0.0084, 0.2907, 0.7493]], "relaxed_in": "r²SCAN", "starting_structure": "a calculated one, made by putting other elements into a structure from the Materials Project or the Crystallography Open Database and relaxing it with the learned potential PET-OMat"}, "ground_state": {"method": "r²SCAN", "program": "our DFT code", "energy_above_hull_meV_per_atom": 0, "magnetic_order": "none"}, "notes_on_the_results": {"notes": ["Aligned by the mean electrostatic potential, HSE06's valence-band top lies 0.82 eV below r²SCAN's, and its conduction-band bottom 0.31 eV above r²SCAN's, whose gap is 4.85 eV with the supercell's settings. Unless it is said below, a deep level stays put while those edges move, so its depth changes by that edge's shift.", "At a charge of 0, it has 6 O at 2.14 Å, where In had 6 O at 2.18 Å. At a charge of −2, it has 6 O at 2.12 Å, where In had 6 O at 2.18 Å. At a charge of +1 the defect has the localised hole. 66% of its orbital is on one O, with 10% on another O nearby. The first O's bond to B, of 1.38 Å, lengthens by 0.03 Å, and its 2 bonds to Sc, of 2.14 Å, lengthen by 0.19 Å.", "The following capture's numbers are only for information, and aren't settled, since the energy of one of its two charges isn't. At a charge of −2 the defect can capture a hole from the valence-band top, which frees 5.16 eV. The atoms then move, by 2.4 amu^½ Å in mass-weighted distance, and give 1.02 eV to phonons, so the emission peaks at 4.15 eV. Of that relaxation, 0.09 eV is the correction for the cell's size, mostly for the ions' polarisation beyond it. The motion and its forces are only those within the cell. By the forces that set off that motion, the phonons' mean energy is 59 meV, and so the Huang–Rhys factor is 17. That makes the band 0.58 eV wide at half its height in the cold, and 0.64 eV at 300 K. The two states' parabolas cross 4.2 eV up, which is the classical barrier to capture without light. Any error in HSE06's gap passes into these energies. This capture is at the level (−1/−2), 5.16 eV above the valence-band top and 0.81 eV below the conduction-band bottom. That isn't among the levels above, since the state at a charge of −1 misses being stable by 0.29 eV where it comes nearest. In that state, with one unpaired electron and 49% of the atoms' spin on one In, it has 6 O at 2.13 Å, where In had 6 O at 2.18 Å.", "At a charge of −2, but for the move of the conduction-band bottom to HSE06's, electrons are bound hardly more deeply than in the perfect crystal, if at all, and may lie on the host. So that charge isn't counted. A hole traps itself beside it by 0.57 eV, and in the perfect crystal by 0.54 eV, so the defect hardly binds it, and the energy and levels at a charge of +1 aren't counted. Whether a charge more negative than 0 is stable isn't known, since that turns on an energy that this method can't give.", "These numbers aren't settled, and are only for information. With the Fermi level at the valence-band top, the formation energy came out at −0.62 eV at a charge of +1, 5.69 eV at −1 and 10.86 eV at −2. A localised carrier's energy is from an orbital of the distorted cell without it, and moves with its band edge from r²SCAN to HSE06. Counted from the valence-band top, the runs put the level (+1/0) at 0.57 eV and the level (0/−2) at 5.45 eV.", "O₂ is taken as no richer than at 1000 K and 1 bar, and all else is at 0 K. When neutral it costs about nothing, so it mixes freely with the host."], "on_the_method": {"known_error": "This sort of defect wasn't checked systematically, but donors' levels deeper than 0.1 eV were 0.4 eV from measured ones on average, and anion vacancies' 0.6 eV; formation energies were 0.5 eV off for Schottky and Frenkel pairs, nearly all in halides, and a like calculation of neutral oxygen vacancies was 0.8 eV off."}}, "run_times": {"this_property": ["Our DFT code, r²SCAN single point (10 atoms, 100 k-points): 7 s on 4 vCPUs (Intel Xeon Platinum 8488C).", "Our DFT code, HSE06 single point with band energies (10 atoms, 4×4×4 k-mesh, bands at 1 k-point): 16 s on 16 vCPUs (AMD EPYC).", "Our DFT code, r²SCAN single point with band energies (10 atoms, 196 k-points, bands at 4 k-points): 6 s on 4 vCPUs (Intel Xeon).", "Our DFT code, r²SCAN DFPT Γ-point phonons, permittivity and Born charges with their ground state (10 atoms, 100 k-points, further k-points of its own for the field's response): 15 s on 16 vCPUs (AMD EPYC).", "pydefect, finite-size charge corrections, 19 runs: 2 to 5 s each on 4 vCPUs (AMD EPYC), summing to 53 s.", "Its runs, timed or not, include those on the perfect crystal, and any on an element, but not those behind its hull of competing phases."]}}